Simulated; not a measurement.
{"formula": "Fr2ZrAg2Po4", "space_group": "C222", "property": "orbital make-up of the electronic states", "method": {"name": "r²SCAN+rVV10, with Löwdin's projections of the states", "program": "our DFT code", "known_error": "In our tests on 61 crystals, our DFT code and VASP agreed within 0.05 eV on a centre and 1 point on a share nine times in ten, but another choice of orbitals often changes a share by 10 to 60% of itself, and typically moves a centre by 0.1 eV, or by 0.3 for an early metal's d and 0.7 for a metal's p."}, "notes": ["Our DFT code projects the states on free atoms' orbitals, made orthogonal by Löwdin's method, and our own script averages over energy, so counts and shares are approximate.", "A shell's centre is the mean energy of the middle 80% of its filled states, over all its element's atoms, and its marks are the means around their 10% and 90% points. Its count includes its share of the bonds, so a formally empty shell has one too.", "Energies are from the valence-band top, and states are counted down to −12 eV, or −17 for Zr 4d and Po 6p. A shell may have gaps between its marks, so its centre is a mean and needn't be a level. Weight in a distant band can pull a mark far out, and the centre too.", "The shares of the highest filled and the lowest empty state are means over any states that are degenerate with them. Those within 0.3 eV can differ, since a flatter band nearby can outweigh that state.", "The rest of the states lies in shells that aren't named, such as most elements' outer s, or in no orbital, as between the atoms. At the lowest empty state it is so large that the named shells are a poor description. Most metals' empty p shells aren't projected on, so their neighbours' counts and shares take in part of that weight.", "These states are calculated without spin–orbit coupling, which would split Po 6p.", "The remaining notes are on the crystal's structure and ground state.", "Nearly all the compounds of Fr and Po from which the hull is built are copies of like elements' compounds, so a missing competing phase is likelier than usual.", "Without spin–orbit coupling, the gap in r²SCAN+rVV10 of a compound of Pb, Bi or Po can be far wider than the real one, as it is in PbTe and Bi₂Te₃.", "With spin–orbit coupling a gap in r²SCAN+rVV10 is usually too narrow, so it needn't be nearer the real one than the gap without."], "structure": {"cell": {"a": 6.706, "b": 15.67, "c": 6.703}, "sites": [["Fr", "4k", 0.25, 0.25, 0.741], ["Zr", "2a", 0, 0, 0], ["Ag", "2b", 0, 0.5, 0], ["Ag", "2d", 0, 0, 0.5], ["Po", "8l", 0.2448, 0.1059, 0.2435]], "relaxed_in": "r²SCAN+rVV10", "starting_structure": "a guess, made by putting other elements into another crystal's structure, with its cell estimated from like compounds, by learned potentials and a fit to DFT's volumes"}, "values": {"filled_shells": {"Zr 4d": {"electrons_per_atom": 2.9, "centre_eV": -1.86, "lower_mark_eV": -5.9, "upper_mark_eV": -0.9}, "Ag 4d": {"electrons_per_atom": 9.8, "centre_eV": -4.03, "lower_mark_eV": -4.4, "upper_mark_eV": -2.6}, "Po 6p": {"electrons_per_atom": 4.7, "centre_eV": -1.89, "lower_mark_eV": -4.0, "upper_mark_eV": -0.5}}, "shares_within_0.3_eV_of_the_valence_band_top_percent": {"Po 6p": 85, "Ag 4d": 9, "Zr 4d": 2, "the rest": 4}, "shares_within_0.3_eV_of_the_conduction_band_bottom_percent": {"Zr 4d": 52, "Po 6p": 13, "Ag 4d": 1, "the rest": 35}, "shares_of_the_highest_filled_state_percent": {"Po 6p": 91, "Ag 4d": 7, "the rest": 2}, "shares_of_the_lowest_empty_state_percent": {"Zr 4d": 9, "Po 6p": 8, "Ag 4d": 1, "the rest": 82}}, "ground_state": {"method": "r²SCAN+rVV10", "program": "our DFT code", "energy_above_hull_meV_per_atom": 0, "magnetic_order": "none"}, "run_times": {"this_property": ["Our DFT code, r²SCAN+rVV10 single point with density of states (9 atoms, 4×4×4 k-mesh, 9×9×9 k-mesh for the density of states): 71 s on 16 vCPUs (Intel Xeon)."]}}